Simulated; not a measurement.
{"formula": "ZnTe", "space_group": "F-43m", "property": "point defect", "of": {"defect": "F on Te's site"}, "method": {"name": "r²SCAN+rVV10 supercell at one k-point, searched from several starting structures in PBEsol, corrected for its size, and set against HSE06's band edges", "program": "VASP 6.6.1, with our DFT code for the band edges and the permittivity, and pydefect 0.10.1 for the correction", "known_error": "Twenty donors' levels were 0.15 eV from measured ones on average, but the seven deeper than 0.1 eV were 0.4 off and the worst 1.4; formation energies were 0.5 eV off for Schottky and Frenkel pairs, nearly all in halides, and a like calculation of neutral oxygen vacancies was 0.8 eV off."}, "notes": ["Charges from +1 to −1 were calculated, in a supercell of 54 atoms whose images lie 12.9 Å apart. There, at one mean-value k-point, away from Γ, VASP relaxed nine defect structures with PBEsol, and then, with r²SCAN+rVV10, the best at each charge that the defect held. A relaxation stops, often at its first step in the second functional, once it is predicted to gain under 4 meV more in the first or 8 meV in the second, and that gain is counted. One that runs out of steps may have up to 50 meV left. The size correction (after Kumagai and Oba) uses a static permittivity of 10.3.", "F₂ is taken as no richer than at 1000 K and 1 bar, and all else is at 0 K.", "Only the nearest neighbours are listed, so longer bonds may be left out.", "The remaining notes are on the crystal's structure and ground state.", "The gap in r²SCAN+rVV10 is typically 20 to 30% too narrow, by our tests.", "With spin–orbit coupling a gap in r²SCAN+rVV10 is usually too narrow, so it needn't be nearer the real one than the gap without."], "values": {"host_band_gap_eV": 2.32, "stable_charges": [1, -1], "transition_levels": [{"charges": "+1/-1", "above_valence_band_eV": 1.27, "below_conduction_band_eV": 1.05}], "formation_energy_with_fermi_level_at_valence_band_top_eV": {"+1": 0.8, "-1": 3.33}, "formation_energy_with_fermi_level_in_mid_gap_eV": 1.96, "growth_for_these_energies": {"favours_the_defect": "most", "chemical_potentials_from_elements_at_0_K_eV": {"F": -3.93, "Te": -1.07}, "in_equilibrium_with": ["elemental Zn", "solid ZnF₂ from the Materials Project"]}}, "structure": {"cell": {"a": 6.082}, "sites": [["Zn", "4a", 0, 0, 0], ["Te", "4c", 0.25, 0.25, 0.25]], "relaxed_in": "r²SCAN+rVV10", "starting_structure": "a calculated one from the Materials Project"}, "ground_state": {"method": "r²SCAN+rVV10", "program": "our DFT code", "energy_above_hull_meV_per_atom": 0, "magnetic_order": "none"}, "notes_on_the_results": {"notes": ["Aligned by the mean electrostatic potential, HSE06's valence-band top lies 0.26 eV below r²SCAN+rVV10's, and its conduction-band bottom 0.22 eV above r²SCAN+rVV10's, whose gap is 1.84 eV with the supercell's settings. These values leave out spin–orbit coupling, which narrows the ground state's gap by 0.28 eV. Unless it is said below, a deep level stays put while those edges move, so its depth changes by that edge's shift.", "The level (+1/−1) takes more than one electron at once (negative U), and there the charge 0 lies 0.44 eV higher with its electron self-trapped (and its self-interaction taken out).", "At a charge of +1, it has 2 Zn at 2.01 Å, where Te had 4 Zn at 2.63 Å (of which 2 Zn are now 3.72 to 3.79 Å away), and lies 0.9 Å off the site. At a charge of −1, it has 2 Zn at 2.02 Å, where Te had 4 Zn at 2.63 Å (of which 2 Zn are now 2.99 to 3.12 Å away), and lies 1.2 Å off the site, and one Zn atom has moved 1.2 Å off its site.", "The following capture's numbers are only for information, and aren't settled, since one of its two states is never stable. At a charge of 0 the defect can capture a hole from the valence-band top, which frees 1.71 eV. The atoms then move, by 8.6 amu^½ Å in mass-weighted distance, and give 0.82 eV to phonons, so the emission peaks at 0.89 eV. Of that relaxation, 0.06 eV is the correction for the cell's size, mostly for the ions' polarisation beyond it. The motion and its forces are only those within the cell. By the forces that set off that motion, the phonons' mean energy is 13 meV, and so the Huang–Rhys factor is 62. That makes the band 0.24 eV wide at half its height in the cold, and 0.49 eV at 300 K. The two states' parabolas cross 0.24 eV up, which is the classical barrier to capture without light. Any error in HSE06's gap passes into these energies. This capture is at the level (+1/0), 1.71 eV above the valence-band top and 0.61 eV below the conduction-band bottom. That isn't among the levels above, since the state at a charge of 0 misses being stable by 0.44 eV where it comes nearest. In that state the electron traps itself. 19% of its orbital is on one Zn, with 17% on another Zn nearby. The first Zn's 3 bonds to Te, of 2.56 Å, lengthen by between 0.09 and 0.12 Å. The Zn moves 0.69 Å relative to those neighbours. Of the atoms that hold it, two Zn close from 5.17 to 3.98 Å.", "With the Fermi level at the valence-band top, the formation energy is 2.51 eV at a charge of 0. By these runs that charge is never stable.", "The remaining notes are on the crystal's structure and ground state.", "The crystal's relaxation began in space group P3_1 with 6 atoms in the primitive cell, and ended within 0.03 Å of the higher symmetry of space group F-43m."]}, "run_times": {"this_property": ["Our DFT code, r²SCAN single point, 2 runs (2 atoms): 4 s (6×6×6 k-mesh) and 6 s (9×9×9 k-mesh) on 4 vCPUs.", "Our DFT code, r²SCAN single point with band energies, 3 runs (2 atoms): from 5 s (7×7×7 k-mesh, bands at 4 k-points) to 7 s (6×6×6 k-mesh, bands at 45 k-points) on 4 vCPUs (AMD EPYC), summing to 18 s.", "Our DFT code, HSE06 single point with band energies (2 atoms, 6×6×6 k-mesh, bands at 3 k-points): 13 s on 16 vCPUs (AMD EPYC).", "Our DFT code, r²SCAN DFPT Γ-point phonons, permittivity and Born charges with their ground state (2 atoms, 7×7×7 k-mesh, further k-points of its own for the field's response): 16 s on 4 vCPUs (AMD EPYC).", "pydefect, finite-size charge corrections, 11 runs: 2 to 4 s each on 4 vCPUs, summing to 26 s.", "Its runs, timed or not, include those on the perfect crystal, and any on an element, but not those behind its hull of competing phases."]}}